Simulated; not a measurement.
{"formula": "Ni3Ir2Pt2", "space_group": "C2/m", "property": "magnetic ordering temperature, exchange couplings and magnons", "method": {"name": "r²SCAN linear response, with a classical Monte Carlo", "program": "The DFT code and UppASD 6.0.2"}, "notes": ["The spins are turned slightly, with all the electrons free to relax, and the energy is mapped on E = −Σ J e·e over pairs of unit vectors, so a positive J favours parallel spins.", "The Curie–Weiss temperature is much rougher than an ordering temperature, and can have the wrong sign where couplings compete.", "A coupling's neighbours are the number of such pairs that an atom of its first site has, on average.", "An element's sites are numbered as they come in the structure.", "The values leave out spin–orbit coupling.", "The remaining notes are on the crystal's structure and ground state.", "r²SCAN can give a metal moments that are too large, or that the real one lacks, and can choose the wrong order."], "caution": "Some of these results are doubtful; see the notes after them.", "structure": {"cell": {"a": 8.446, "b": 3.761, "c": 5.882, "beta": 98.62}, "sites": [["Ni", "2a", 0, 0, 0], ["Ni", "4i", 0.2885, 0, 0.8564], ["Ir", "4i", 0.1435, 0, 0.4293], ["Pt", "4i", 0.4244, 0, 0.2663]], "relaxed_in": "r²SCAN", "starting_structure": "a calculated one from the Alexandria database"}, "values": {"curie_temperature_K": 378, "mean_field_temperature_K": 512, "curie_weiss_temperature_K": 457, "model_keeps_the_order": true, "magnon_bandwidth_meV": 907, "mean_spins_with_what_they_induce_μB": {"Ni1": 0.85, "Ni2": 0.93, "Ir": 0.47, "Pt": 0.28}, "chief_couplings": [{"pair": "Ni2–Pt", "distance_Å": 2.51, "neighbours": 1, "J_meV": 22.4}, {"pair": "Ni2–Pt", "distance_Å": 2.63, "neighbours": 2, "J_meV": 8.9}, {"pair": "Ni2–Pt", "distance_Å": 2.63, "neighbours": 1, "J_meV": 6.6}, {"pair": "Ni1–Pt", "distance_Å": 2.59, "neighbours": 4, "J_meV": 11.2}, {"pair": "Ni2–Ir", "distance_Å": 2.62, "neighbours": 1, "J_meV": 10.1}, {"pair": "Ni2–Ir", "distance_Å": 2.64, "neighbours": 2, "J_meV": 17.8}, {"pair": "Ni1–Ir", "distance_Å": 2.63, "neighbours": 2, "J_meV": 13.9}, {"pair": "Ni1–Ni2", "distance_Å": 2.64, "neighbours": 4, "J_meV": 13.6}, {"pair": "Ni1–Ni2", "distance_Å": 2.7, "neighbours": 2, "J_meV": 13.2}, {"pair": "Ir–Pt", "distance_Å": 2.71, "neighbours": 2, "J_meV": 6.7}, {"pair": "Ir–Pt", "distance_Å": 2.71, "neighbours": 2, "J_meV": 4.6}]}, "ground_state": {"method": "r²SCAN", "program": "dft", "energy_above_hull_meV_per_atom": 83, "magnetic_order": "ferromagnetic"}, "notes_on_the_results": {"notes": ["In this calculation it is a metal.", "All of one atom's couplings add up to: Ni1 +128, Ni2 +173, Ir +103, Pt +105 meV. The model fades them out between 12 and 24 Å, and each sum is of the faded ones, though the chief couplings are given whole. Couplings that aren't listed change these sums markedly.", "In the model this order is stable against every small turn, so no spiral, canting or other order lies lower.", "Moments this small change their size as they turn, which the model leaves out, so the temperatures may be wrong by a factor of two or more. Couplings that oppose this order cancel 39% of those that favour it. The Monte Carlo's figure is sensitive to errors in that share.", "The magnons are from linear spin-wave theory without anisotropy, and the stiffness D of ħω = Dq² is 355 meV Å², the geometric mean of three principal values that run from 240 to 530. That is an exchange stiffness A of 6.5 pJ/m. But the long waves depend too much on distant couplings for that to be given as a value. The higher magnons would be broadened by the electrons' spin flips. The model holds these small moments at a fixed size, so its magnons may be far off.", "The response is on a k-mesh of 980 points, with a smearing of 0.1 eV.", "A metal's distant couplings converge slowly. In our test on 142 metals of up to 16 atoms, by the force theorem, a k-mesh 1.5 times as fine, with the couplings faded out by 36 Å, changed the mean-field temperature by a median 1%. It changed those stiffnesses and magnon speeds that we would give as values by a median 3%, and one in ten by over 14%, and it reversed the order's stability against small turns in 9 of the metals."]}, "run_times": {"this_property": ["r²SCAN single point (7 atoms, 192 k-points, spin-polarised, light settings): 22 s on 4 vCPUs (Intel Xeon).", "r²SCAN single point with exchange couplings (7 atoms, 980 k-points, spin-polarised): 27 min on 16 vCPUs (Intel Xeon).", "UppASD, classical Heisenberg Monte Carlo temperature scan with the model's ground state and spin waves (7 spins and 15,233 couplings per cell, supercells of some thousands of spins): 14 min on 4 vCPUs (AMD EPYC).", "Together these used 8.2 vCPU-hours."]}}